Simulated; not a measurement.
{"title": "The residual resistivity of Ta2N (anti-CdI2 type) with B on sites of N, 3.0 for each 100 of all its sites, which is 9% of its N sites", "composition, at.%": {"Ta": 66.7, "N": 30.3, "B": 3.0}, "the perfect crystal": "Ta2N (anti-CdI2 type), P-3m1 (164)", "series": ["The residual resistivity of Ta2N (anti-CdI2 type) with B on sites of N", "The residual resistivity of Ta2N (anti-CdI2 type) with defects, about 3 for each 100 of all the crystal's sites", "The residual resistivity of nitrides with B on sites of N, about 3 for each 100 of all the crystal's sites"], "method": "The Kubo–Greenwood formula, summed by our own script on the levels and velocities of plane-wave PAW DFT in VASP 6.6.1, in r²SCAN, PBEsol and LDA, all on structures that PBEsol relaxed at 520 eV on 2×2×2 k-points. Each method has one self-consistent run on each cell, on 8 other inequivalent k-points, at 400 eV, with a Gaussian smearing of 0.1 eV and the PBE PAW datasets B, N and Ta. The runs have no spin, and no moments were tried. A periodic cell conducts perfectly by itself, so each one's conductivity, as a mean over directions, was summed with an added scattering rate η of 0.1 to 0.5 eV (a Lorentzian's half width), and fitted to 1/(ρ + aη) + cη. The result is the cells' mean ρ, and the extrapolation is our own. The atoms are at rest, so it leaves out phonons, as well as grain boundaries, surfaces, spin–orbit coupling and localisation beyond the cell.", "structures found by": "Three supercells of different shapes each had 132 Ta and 66 N sites. In each, 6 random N atoms were replaced by B. Each cell was shaken and relaxed on the learned potential PET-MAD, and PBEsol then relaxed its atoms and its cell. The disorder is frozen in, and wasn't annealed. We didn't calculate whether the crystal would hold so much, or would hold it in this form, so a real film may instead have other defects, clusters or a second phase.", "our tests": "We compared about 680 of our results with about 3 defects for each 100 sites, in PBEsol, with the dilute limit by another method and program, which they needn't match exactly. In hosts with ample carriers, about 530 defects with no spin gave a median of 0.99 times that limit, with four fifths between 0.78 and 1.22 times, and all between 0.3 and 2.5. Another 70 weak scatterers, whose limit is under 5 µΩ·cm, gave 0.8 to 2.3 times, and 34 that were run with spin 0.2 to 1.9. In semimetals and other hosts with few carriers, 46 gave 0.1 to 3.3 times. That leaves out the cases that we call unresolved and ten whose guests lay in another place, and no larger amount was compared. The functionals share these errors, so their spread is no bound on them.", "lab check": "This method narrowly passed its lab check on crystals. r²SCAN (or PBEsol, for three with moments) was off by a factor of 1.32 on average, where our limit for passing is 1.35, against the measured residual resistivities of 21 crystals with 2 to 26% of vacancies or solutes. It gave 0.6 to 1.3 times the measured value, but 3.5 times for one nitride whose perfect crystal is unstable. It put in the right order all ten pairs that differ only in amount, and whose measured values differ by over 20%. None had interstitials or exchanged atoms, and none was of NiAl, TiN, Ru, Mo, Rh or Ir.", "doubts": ["The perfect crystal should give zero, but gives 1.1 µΩ·cm in r²SCAN, 1.0 µΩ·cm in PBEsol and 1.0 µΩ·cm in LDA, as the fit can take low transitions between a crystal's own bands for scattering. This value may be too high by about as much.", "Some of these results are doubtful; see the notes after them."], "the methods' range, as % of their mean": 6, "each element's rough share of the states at the Fermi level within the atoms' spheres, in r²SCAN, %": {"Ta": 95, "N": 5, "B": 0}, "the first cell": {"vectors, Å": [[6.176, -5.336, 9.648], [9.256, 10.691, 0.014], [-7.719, 8.036, 9.666]], "atoms, Å": [["B", -1.54, 2.69, 4.84], ["B", 7.72, 8.01, 4.84], ["B", 6.16, 10.7, 4.85], ["B", 4.61, 13.39, 4.85], ["B", 12.35, 5.35, 9.64], ["B", 9.27, 10.69, 4.85], ["N", -1.54, 2.7, 19.3], ["N", -1.54, 2.7, 9.68], ["N", -1.54, 2.69, 14.48], ["N", -3.09, 5.37, 9.67], ["N", -3.08, 5.37, 14.49], ["N", -4.62, 8.05, 9.67], ["N", 4.64, -2.67, 9.64], ["N", 3.09, 0.0, 4.83], ["N", 3.1, 0.01, 9.65], ["N", 3.08, 0.02, 14.48], ["N", 1.54, 2.68, 4.84], ["N", 1.55, 2.69, 9.67], ["N", 1.54, 2.7, 14.48], ["N", 0.0, 5.35, 4.84], ["N", 0.0, 5.37, 9.67], ["N", 0.01, 5.37, 14.49], ["N", -1.55, 8.04, 9.67], ["N", -1.54, 8.04, 14.5], ["N", -3.08, 10.72, 9.67], ["N", 7.73, -2.65, 9.65], ["N", 6.18, 0.02, 9.65], ["N", 4.63, 2.68, 4.84], ["N", 4.63, 2.68, 9.66], ["N", 4.62, 2.7, 14.48], ["N", 3.09, 5.35, 4.84], ["N", 3.08, 5.35, 9.66], ["N", 3.08, 5.37, 14.49], ["N", 1.53, 8.03, 4.84], ["N", 1.53, 8.03, 9.67], ["N", 1.54, 8.04, 14.49], ["N", -0.01, 10.69, 9.67], ["N", -1.55, 13.37, 9.67], ["N", 9.27, 0.02, 9.65], ["N", 0.0, 10.71, 14.5], ["N", 7.72, 2.69, 9.66], ["N", 6.18, 5.35, 4.84], ["N", 6.17, 5.36, 9.66], ["N", 6.17, 5.37, 14.49], ["N", 4.63, 8.03, 4.84], ["N", 4.61, 8.03, 9.67], ["N", 4.62, 8.04, 14.49], ["N", 3.08, 10.71, 4.84], ["N", 3.07, 10.7, 9.68], ["N", 3.08, 10.71, 14.5], ["N", 1.54, 13.37, 9.67], ["N", 0.0, 16.05, 9.66], ["N", 10.8, 2.68, 9.65], ["N", 9.25, 5.35, 4.83], ["N", 9.26, 5.36, 9.66], ["N", 7.7, 8.03, 9.67], ["N", 7.71, 8.04, 14.49], ["N", 6.15, 10.71, 9.69], ["N", 6.17, 10.71, 14.49], ["N", 4.62, 13.38, 9.69], ["N", 4.63, 13.38, 14.5], ["N", 3.09, 16.05, 9.67], ["N", 10.8, 8.02, 4.84], ["N", 10.81, 8.02, 9.66], ["N", 9.26, 10.71, 9.68], ["N", 9.25, 10.71, 14.5], ["Ta", 0.01, 1.78, 1.21], ["Ta", 1.59, 0.92, 3.59], ["Ta", -1.55, 4.51, 6.08], ["Ta", 0.0, 3.59, 8.45], ["Ta", -1.55, 4.47, 10.9], ["Ta", 0.0, 3.59, 13.26], ["Ta", -1.53, 4.47, 15.71], ["Ta", 0.02, 3.6, 18.09], ["Ta", -3.09, 7.14, 10.9], ["Ta", -1.53, 6.26, 13.27], ["Ta", 4.65, -0.9, 6.06], ["Ta", 6.19, -1.75, 8.42], ["Ta", -4.62, 9.82, 10.89], ["Ta", 4.65, 0.9, 3.61], ["Ta", 4.64, -0.87, 10.87], ["Ta", 0.04, 3.59, 3.59], ["Ta", 3.1, 1.77, 6.06], ["Ta", 4.64, 0.91, 8.43], ["Ta", 3.09, 1.79, 10.89], ["Ta", 4.64, 0.93, 13.26], ["Ta", 3.08, 1.82, 15.71], ["Ta", -1.54, 6.27, 8.45], ["Ta", 1.54, 4.47, 6.06], ["Ta", 3.08, 3.58, 8.44], ["Ta", 1.54, 4.46, 10.89], ["Ta", 3.09, 3.6, 13.26], ["Ta", 1.55, 4.47, 15.72], ["Ta", -3.08, 8.94, 8.44], ["Ta", -0.01, 7.14, 6.06], ["Ta", 1.54, 6.26, 8.44], ["Ta", 0.0, 7.13, 10.9], ["Ta", 1.54, 6.27, 13.26], ["Ta", 0.01, 7.14, 15.72], ["Ta", 1.55, 6.28, 18.09], ["Ta", -1.55, 9.8, 10.9], ["Ta", 0.0, 8.94, 13.27], ["Ta", 6.18, 1.78, 6.06], ["Ta", 7.72, 0.91, 8.43], ["Ta", 4.64, 4.45, 1.23], ["Ta", 6.18, 3.56, 3.61], ["Ta", 7.73, -0.88, 10.87], ["Ta", 3.11, 3.59, 3.61], ["Ta", 6.17, 1.79, 10.88], ["Ta", 1.55, 6.26, 3.61], ["Ta", 4.62, 4.44, 6.06], ["Ta", 6.17, 3.58, 8.43], ["Ta", 4.62, 4.46, 10.89], ["Ta", 6.17, 3.59, 13.26], ["Ta", 4.62, 4.47, 15.72], ["Ta", -0.01, 8.93, 8.44], ["Ta", 3.06, 7.12, 6.06], ["Ta", 4.61, 6.25, 8.45], ["Ta", 3.08, 7.13, 10.9], ["Ta", 4.62, 6.27, 13.26], ["Ta", 3.08, 7.14, 15.72], ["Ta", -1.54, 11.6, 8.44], ["Ta", 1.51, 9.8, 6.06], ["Ta", 3.07, 8.92, 8.45], ["Ta", 1.53, 9.8, 10.9], ["Ta", 3.08, 8.93, 13.27], ["Ta", 1.54, 9.81, 15.72], ["Ta", 3.08, 8.93, 18.09], ["Ta", -0.01, 12.47, 10.89], ["Ta", 1.55, 11.59, 13.27], ["Ta", 6.17, 7.12, 1.22], ["Ta", 7.72, 6.2, 3.59], ["Ta", 9.26, 1.78, 10.88], ["Ta", 4.63, 6.24, 3.61], ["Ta", 7.72, 4.45, 6.06], ["Ta", 9.26, 3.58, 8.42], ["Ta", 7.7, 4.46, 10.89], ["Ta", 3.07, 8.92, 3.62], ["Ta", 6.14, 7.11, 6.08], ["Ta", 7.7, 6.25, 8.44], ["Ta", 6.16, 7.13, 10.89], ["Ta", 7.7, 6.27, 13.26], ["Ta", 6.15, 7.14, 15.71], ["Ta", 1.53, 11.59, 8.45], ["Ta", 4.59, 9.79, 6.08], ["Ta", 6.16, 8.92, 8.47], ["Ta", 4.61, 9.8, 10.9], ["Ta", 6.15, 8.94, 13.26], ["Ta", 4.63, 9.81, 15.71], ["Ta", 0.0, 14.26, 8.44], ["Ta", 3.04, 12.47, 6.09], ["Ta", 4.62, 11.6, 8.47], ["Ta", 3.07, 12.48, 10.9], ["Ta", 4.63, 11.6, 13.27], ["Ta", 3.09, 12.48, 15.71], ["Ta", 12.35, 3.54, 8.4], ["Ta", 1.54, 15.14, 10.88], ["Ta", 3.09, 14.26, 13.28], ["Ta", 7.74, 9.78, 1.22], ["Ta", 9.3, 8.89, 3.58], ["Ta", 10.77, 4.45, 10.88], ["Ta", 6.15, 8.89, 3.58], ["Ta", 9.28, 7.11, 6.08], ["Ta", 10.79, 6.25, 8.41], ["Ta", 9.25, 7.14, 10.88], ["Ta", 10.76, 6.26, 13.23], ["Ta", 7.72, 9.8, 6.15], ["Ta", 9.25, 8.93, 8.47], ["Ta", 7.7, 9.81, 10.89], ["Ta", 9.22, 8.96, 13.25], ["Ta", 7.71, 9.82, 15.72], ["Ta", 3.09, 14.27, 8.46], ["Ta", 6.16, 12.49, 6.15], ["Ta", 7.71, 11.6, 8.49], ["Ta", 6.16, 12.49, 10.9], ["Ta", 7.7, 11.62, 13.27], ["Ta", 6.17, 12.49, 15.71], ["Ta", 7.72, 11.61, 18.09], ["Ta", 4.61, 15.2, 6.1], ["Ta", -3.09, 3.59, 8.46], ["Ta", 4.62, 15.16, 10.91], ["Ta", 6.18, 14.28, 13.28], ["Ta", 12.37, 7.12, 6.05], ["Ta", 13.92, 6.26, 8.41], ["Ta", -6.16, 7.14, 10.88], ["Ta", -4.61, 6.27, 13.27], ["Ta", 12.34, 7.16, 10.87], ["Ta", 7.71, 11.59, 3.55], ["Ta", 1.58, -0.91, 6.08], ["Ta", 3.1, -1.77, 8.43], ["Ta", 10.79, 9.82, 10.89], ["Ta", 3.08, -1.72, 13.22], ["Ta", 0.04, 1.81, 6.1], ["Ta", 1.55, 0.9, 8.45], ["Ta", 0.0, 1.8, 10.89], ["Ta", 1.54, 0.92, 13.26], ["Ta", -0.01, 1.81, 15.71], ["Ta", -4.62, 6.27, 8.45]]}, "notes_on_the_results": {"doubts": ["In r²SCAN, PBEsol and LDA a higher range of η moves the value by over 20%."]}, "run_times": ["relaxations with the learned potential PET-MAD, and not DFT, 4 runs (198 atoms): 35 to 75 s each on 4 vCPUs (AMD EPYC, Intel Xeon).", "PBEsol relaxation, in VASP, 4 runs (198 atoms): 1,996 to 2,209 s each on 32 vCPUs (AMD EPYC).", "r²SCAN single point with optical matrix elements, in VASP, 6 runs (198 atoms): 1,182 to 2,960 s each on 32 vCPUs (AMD EPYC, Intel Xeon).", "PBEsol single point with optical matrix elements, in VASP, 6 runs (198 atoms): 949 to 1,411 s each on 32 vCPUs (AMD EPYC, Intel Xeon).", "LDA single point with optical matrix elements, in VASP, 6 runs (198 atoms): 847 to 1,924 s each on 32 vCPUs (AMD EPYC, Intel Xeon)."]}